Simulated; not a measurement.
{"material": "amorphous Nb₂Sr₂O₇ on 4H-SiC", "family": "amorphous insulators on GaN and silicon carbide", "design": {"channel": "4H-SiC", "host": "Sr", "guest": "Nb", "share": 0.5, "nitrogen": 0}, "what": "band alignment of amorphous Nb₂Sr₂O₇ on 4H-SiC(0001)", "method": "The line-up is the mean of 10 stacks in r²SCAN, and the insulator's edges are the median of 6 vibrating cells in dielectric-dependent PBE0. All were quenched with the learned potential PET-MAD. The channel's edges are HSE06's, with spin–orbit coupling. The code is our DFT code, but for the channel's lattice and spin–orbit shift and the permittivity, which are VASP's. The interfaces are abrupt, with no interlayer. A stack has a gap if r²SCAN gives it over 0.3 eV at its one k-point. The others are averaged in, and the barriers are unsound if they are the majority. The optical permittivity is from r²SCAN in VASP.", "check_against_measurements": {"summary": "Barriers for holes were compared with 18 photoemission values from three groups, mostly of simple oxides on GaN. A change of insulator within one group's values was 0.63 eV off, against 1.03 eV for predicting no change, but among the metal oxides alone it was hardly better than predicting no change. Barriers for electrons failed the same check (1.6 eV off, no better than no change), and oxynitrides, the interface's own dipole and the other properties are unchecked.", "properties": {"barrier for holes": {"bar": "missed, with an error in a change of 0.63 eV, where 0.5 was allowed and predicting no change gives 1.03", "least_change_taken_as_resolved": "0.65 eV"}}, "failed": {"barrier for electrons": "an error in a change of 1.63 eV, against a bar of 0.50 and 1.60 for predicting no change"}}, "known_limit": "Against 12 measured cases on GaN and SiC, ten of this method's conduction edges were within about 0.8 eV, as often high as low. MgO's was about 3 eV too low, and that of an oxide of Al and Ti 1.5 eV too high. So a change in the barrier for electrons between insulators was no better than predicting none.", "caveats": ["By our own rule, a cell is partly crystallised if its cations' strongest Bragg peak is over half a perfect crystal's. Glassy ones have 0.15 to 0.4 of it, and some lie between.", "The hybrid's gaps of these glasses can miss those of real films by about 2 eV either way. Silica's is 9.9 eV against a measured 8.9 (Afanas'ev and Stesmans, 2000), and MgO's barriers on GaN are 2.3 eV for holes and 0.1 for electrons, against a measured 1.2 and 2.8 (Supardan and colleagues, 2019)."], "percent_of_stacks_with_a_gap": 80.0, "channel_gap_ev": 3.137, "values": {"electron_barrier_ev": -0.197, "hole_barrier_ev": 2.966, "insulator_gap_ev": 5.905}, "standard_errors_of_sampling": {"electron_barrier_ev": 0.296, "hole_barrier_ev": 0.264, "insulator_gap_ev": 0.223}, "partly_crystallised_but_counted_with_the_rest": {"stacks": "0 of 10", "cells_of_the_glass": "0 of 6"}, "definitions": "The barrier for holes is the channel's valence edge less the insulator's, and that for electrons is the insulator's conduction edge less the channel's. By our own rule, the glass's valence edge passes over one filled level for every 20 anions, which in oxides usually puts it 0.2 to 0.7 eV under the highest, and with nitrogen can put it further. Its conduction edge passes over up to as many empty levels that are spread over fewer than ten atoms.", "run_times": ["r²SCAN and HSE06 on the channel's crystal in our DFT code (8 atoms): 8 s on 16 vCPUs (Intel Xeon).", "melt, quench and vibrations of the glass with PET-MAD, 6 runs (99 atoms): 1,498 to 3,215 s each on 4 vCPUs (AMD EPYC).", "r²SCAN relaxation of the glass in our DFT code, 6 runs (99 atoms): 225 to 737 s each on 16 vCPUs (AMD EPYC, Intel Xeon).", "levels of the glass in our DFT code, once with HSE06 and twice with dielectric-dependent PBE0, 6 runs (99 atoms): 317 to 440 s each on 16 vCPUs (AMD EPYC, Intel Xeon).", "melt and quench of the insulator on the channel with PET-MAD, 10 runs (268 atoms): 671 to 1,529 s each on 16 vCPUs (AMD EPYC, Intel Xeon).", "r²SCAN relaxation of the stack in our DFT code, 10 runs (364 atoms): 271 to 565 s each on 16 vCPUs (AMD EPYC, Intel Xeon)."]}